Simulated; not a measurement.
{"formula": "AuGaSn", "space_group": "F-43m", "property": "Mössbauer parameters", "of": {"nucleus": "119Sn"}, "method": {"name": "r²SCAN", "program": "dft", "known_error": "In our tests its isomer shifts missed 27 measured ones by 0.12 mm/s on average, and its splittings were typically a quarter off, and too large for tin(II)."}, "notes": ["The parameters are for atoms at rest. Velocities are for the γ ray of 23.87 keV.", "The isomer shift is against CaSnO₃ or SnO₂, from the density at the nucleus by a straight line that is fitted to the measured shifts of 27 sites. How well it ranks similar crystals hasn't been tested.", "The values leave out spin–orbit coupling.", "The remaining notes are on the crystal's structure and ground state.", "r²SCAN puts grey tin, the reference for Sn, about 0.1 eV per atom too far below white tin, the metal (against the real difference in Mehl et al., arXiv:2010.07168). So a metal's formation energy can be about 0.1 eV too high for each Sn atom, as our fit to measured intermetallics also finds, with a wide scatter. That changes its energy above the hull only where elemental Sn is a competing phase."], "structure": {"cell": {"a": 6.423}, "sites": [["Au", "4a", 0, 0, 0], ["Ga", "4c", 0.25, 0.25, 0.25], ["Sn", "4d", 0.75, 0.75, 0.75]], "relaxed_in": "r²SCAN", "starting_structure": "a calculated one from the Open Quantum Materials Database"}, "values": {"sites": {"Sn": {"isomer_shift_mm_per_s": 2.3, "quadrupole_splitting_mm_per_s": 0}}}, "ground_state": {"method": "r²SCAN", "program": "dft", "energy_above_hull_meV_per_atom": 51, "magnetic_order": "none"}, "notes_on_the_results": {"notes": ["By Löwdin's projections, Sn's valence shell holds 1.50 s and 2.52 p electrons. These counts move charge from anions to cations, so they compare only between sites with like neighbours, and to about 0.03 electron. In a few test crystals an s electron was worth about +3.6 mm/s of shift, and a p electron −0.4."]}, "run_times": {"this_property": ["r²SCAN single point with electric field gradients, 2 runs (3 atoms): 17 s (18×18×18 k-mesh) and 31 s (25×25×25 k-mesh) on 4 vCPUs (AMD EPYC).", "r²SCAN single point (3 atoms, 15×15×15 k-mesh): 13 s on 4 vCPUs (AMD EPYC).", "Together these used 4.1 vCPU-minutes."]}}